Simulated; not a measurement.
{"material": "amorphous Ge₂₇Te₃₆Se₂₇S₁₀", "nominal_atomic_percent": {"Ge": 27.0, "S": 10.0, "Se": 27.0, "Te": 36.0}, "how_its_cells_were_made": "A learned potential (a NEP) cooled 6 melts of about 100 atoms (starting temperature 1200 K) at 0.7 K/ps, under 0.3 GPa, and another, PET-MAD, annealed them. VASP, in r²SCAN+rVV10 without spin, then relaxed each glass's atoms and volume at 0 K. The melts were cooled under a load, which was chosen to bring six trial glasses near their measured densities. So fast a quench leaves more disorder than a real glass has, and the composition may really crystallise or unmix.", "cell": "Number 1 of 6. One cell's values scatter about the glass's.", "atoms_in_the_cell": {"Ge": 27, "S": 10, "Se": 27, "Te": 36}, "structure": {"method": "A learned potential's quench, last relaxed in r²SCAN+rVV10 by our DFT code.", "cubic_cell_side_angstrom": 14.737, "positions_angstrom": {"Ge": [[4.82, 11.13, 0.27], [9.96, 0.96, 4.5], [6.6, 11.86, 12.25], [1.84, 13.02, 0.64], [6.52, 0.41, 11.44], [2.97, 0.48, 4.1], [2.64, 10.04, 3.16], [11.95, 10.4, 14.0], [0.6, 8.83, 6.37], [0.04, 5.94, 12.49], [12.68, 3.27, 11.48], [1.86, 12.33, 5.91], [14.24, 5.35, 4.24], [6.44, 1.62, 3.66], [0.08, 6.03, 0.86], [12.74, 12.62, 9.2], [3.81, 2.02, 9.98], [7.22, 10.49, 9.68], [14.02, 5.27, 8.21], [10.42, 12.23, 3.61], [5.5, 7.21, 9.52], [10.17, 11.0, 7.41], [11.97, 3.49, 5.74], [1.83, 7.28, 9.5], [10.57, 3.52, 9.29], [1.25, 13.93, 9.18], [14.3, 12.62, 12.32]], "S": [[1.27, 12.45, 10.87], [1.17, 14.24, 4.96], [6.48, 10.25, 13.78], [4.8, 0.02, 10.07], [12.29, 2.13, 9.57], [12.49, 13.45, 11.29], [6.37, 13.81, 13.24], [14.09, 13.96, 8.03], [10.89, 13.05, 8.0], [11.46, 1.35, 6.11]], "Se": [[8.58, 2.27, 8.93], [6.4, 2.58, 12.4], [11.07, 4.99, 11.14], [0.01, 14.04, 14.19], [3.63, 7.41, 11.03], [5.15, 11.39, 10.43], [2.96, 12.87, 7.95], [0.27, 3.78, 11.55], [7.44, 8.28, 10.49], [0.92, 11.49, 2.26], [8.71, 11.68, 11.16], [8.28, 2.64, 4.8], [13.29, 10.32, 9.07], [1.56, 1.55, 9.3], [14.1, 10.34, 12.99], [14.63, 11.02, 5.67], [12.97, 6.1, 14.02], [10.46, 8.89, 12.8], [1.76, 5.5, 7.99], [3.13, 12.06, 13.63], [1.81, 6.39, 13.98], [1.87, 9.36, 8.33], [8.95, 13.59, 4.96], [11.92, 4.52, 3.65], [14.29, 3.55, 6.28], [0.64, 4.22, 2.16], [14.54, 7.53, 10.76]], "Te": [[2.97, 0.52, 1.46], [8.94, 6.15, 2.9], [10.52, 5.06, 7.21], [6.48, 7.4, 1.95], [3.86, 2.9, 12.43], [11.11, 10.16, 5.11], [8.34, 5.94, 13.34], [12.65, 13.44, 3.3], [2.83, 2.97, 4.87], [12.32, 1.89, 13.62], [11.21, 0.84, 2.23], [6.74, 4.95, 9.56], [10.94, 9.41, 9.31], [3.99, 11.13, 5.1], [9.07, 11.55, 1.39], [8.74, 14.73, 10.13], [9.32, 8.03, 0.21], [9.6, 1.71, 13.42], [2.08, 7.77, 4.4], [10.83, 12.71, 14.24], [8.93, 2.9, 1.13], [7.28, 0.57, 1.46], [6.94, 10.47, 3.41], [5.3, 14.55, 5.14], [4.75, 8.02, 7.15], [11.89, 9.31, 1.66], [8.51, 7.92, 5.0], [4.96, 3.48, 8.11], [5.88, 5.7, 14.57], [14.25, 8.05, 2.52], [5.51, 12.66, 2.23], [13.21, 7.43, 6.65], [6.23, 6.31, 5.66], [4.72, 3.48, 2.96], [3.78, 8.9, 1.12], [7.59, 10.88, 7.15]]}}, "density": {"method": "The volume that VASP's r²SCAN+rVV10 gave after the learned potential's quench.", "known_error": "It was about 4% under the measured density in 32 chalcogenide glasses and films.", "g_per_cm3": 4.67}, "thermal_conductivity": {"method": "Calculated by the harmonic theory of Allen and Feldman, in r²SCAN+rVV10 without spin, by our plane-wave PAW DFT code. That relaxed the cell's atoms again at its volume, to 0.003 eV/Å, and found its force constants by perturbation theory, at 300 eV and Γ. They were interpolated to 4×4×4 wavevectors. The long-ranged forces of the Born charges are left out in this cell, where the filled and empty levels at that k-point, which may be a defect's, lie within 0.5 eV, and the levels there are smeared by 0.05 eV. A mode's diffusivity sums its couplings to the others by the heat flux, and we gave that sum's delta function a Gaussian's standard deviation of 0.37 meV, which is four spacings of the lower half of the modes. The modes have Bose–Einstein statistics, and the structure is frozen at every temperature. Anharmonicity, the long free paths of sound waves, any electrons' heat and a film's interfaces are left out.", "known_error": "It usually reads low, and it failed its check on changes. For about 35 chalcogenide glasses and films at room temperature, it gave a median of about 0.75 of the measured value, and 0.6 to 1.15 for eight in ten. Most bulk selenides read about 0.7, as did Ge₂Sb₂Te₅, the best-measured film, while one laboratory's films and two Te-rich glasses mostly read high. It followed the changes among bulk Ge–Ga–Se glasses, but among like tellurides it did worse than assuming none. Other temperatures are unchecked, and many such glasses soften or crystallise below 600 K.", "at_300_k_w_per_m_k": 0.135, "along_x_y_and_z_at_300_k_w_per_m_k": [0.128, 0.122, 0.154], "by_temperature_w_per_m_k": {"100 K": 0.125, "150 K": 0.13, "200 K": 0.133, "250 K": 0.134, "300 K": 0.135, "400 K": 0.135, "500 K": 0.136, "600 K": 0.136}}, "run_times": ["r²SCAN+rVV10 relaxation, perturbation theory and Allen–Feldman sums in our DFT code (100 atoms): 922 s on 16 vCPUs (AMD EPYC)."]}